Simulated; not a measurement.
{"formula": "CuCdBr4", "space_group": "P2_1/c", "property": "relaxed structure and formation energy", "method": {"name": "r²SCAN+rVV10", "program": "dft", "known_error": "On layered crystals in our tests, it missed measured formation enthalpies by 0.08 eV per atom and volumes by 1.9% on average. Its competing phases and elements may have used any of our builds. Put on one zero, their energies agreed within 0.13 meV per atom in nine of ten, but about one magnetic run in fifty ended in another state."}, "notes": ["A learned potential took the relaxation's first steps, and DFT finished it. No distortion of lower symmetry was looked for, except any that an order of spins or orbitals brings, so the crystal may be unstable against one.", "The hull is built from a list of measured and predicted phases of these elements, in the same method. Most of those were relaxed by a learned potential and then loosely by DFT, which in a few left the potential's cell as it was.", "In our tests the cohesive energies of 22 transition metals missed by 0.4 eV per atom on average, and a compound carries its elements' errors in proportion.", "A label such as Br1 counts that element's sites, in the structure's order.", "The formation energy is relative to fcc Cu, hcp Cd and solid Br₂.", "Our list of phases has no other structure of this formula, so none was compared.", "Its gap is called direct or indirect in the zone of the magnetic cell, which is twice as large as the crystal's primitive cell and folds its bands.", "Without a U, the gap in r²SCAN+rVV10 of a compound with moments on an open d shell can be several times too narrow.", "r²SCAN+rVV10 can choose the wrong magnetic order, or give one to a crystal that really has none."], "structure": {"cell": {"a": 6.572, "b": 3.955, "c": 13.681, "beta": 116.58}, "sites": [["Cu", "2a", 0, 0, 0], ["Cd", "2d", 0.5, 0, 0.5], ["Br", "4e", 0.1887, -0.0012, 0.8791], ["Br", "4e", 0.2787, 0.5969, 0.1248]], "relaxed_in": "r²SCAN+rVV10", "before_relaxation": {"source": "a calculated one from the Alexandria database", "space_group": "P2_1/c", "cell": {"a": 6.655, "b": 4.095, "c": 14.708, "beta": 114.29}, "sites": [["Cu", "2a", 0, 0, 0], ["Cd", "2d", 0.5, 0, 0.5], ["Br", "4e", 0.1987, 0.0011, 0.8893], ["Br", "4e", 0.2695, 0.6104, 0.1145]]}}, "values": {"formation_energy_eV_per_atom": -0.706, "energy_above_hull_meV_per_atom": 29, "cohesive_energy_eV_per_atom": 2.6, "band_gap_eV": 0.84, "gap_is_direct": false, "least_direct_gap_eV": 0.9, "density_g_per_cm3": 5.18, "volume_Å3_per_atom": 26.5, "magnetic_order": "antiferromagnetic", "kind_of_order_is_decided_in_this_method": true, "net_moment_μB_per_formula_unit": 0.0, "dimensions_of_bonding": 2, "is_polar": false, "nearest_neighbours_Å": {"Cu–Br": 2.45, "Cd–Br": 2.72}, "neighbours": {"Cu": "6 Br (2 at 2.45, 2 at 2.47 and 2 at 3.01 Å) [CuBr₆ octahedron, uneven bonds]", "Cd": "6 Br (2 at 2.72, 2 at 2.79 and 2 at 2.80 Å) [CdBr₆ octahedron, angles 79 to 101°]", "Br1": "1 Cu at 2.47 Å and 2 Cd at 2.79 and 2.80 Å", "Br2": "2 Cu at 2.45 and 3.01 Å and 1 Cd at 2.72 Å"}, "shortest_distances_of_other_pairs_Å": {"Cu–Cd": 3.84, "Cu–Cu": 3.96, "Cd–Cd": 3.96}, "lowest_mixture_of_other_formulas": [{"formula": "CdBr2", "space_group": "P6_3mc", "share_of_atoms": 0.5, "formation_energy_eV_per_atom": -1.048, "structure_is_from": "the Materials Project"}, {"formula": "CuBr2", "space_group": "C2/m", "share_of_atoms": 0.5, "formation_energy_eV_per_atom": -0.422, "structure_is_from": "the Materials Project"}], "energy_above_that_mixture_meV_per_atom": 29}, "notes_on_the_results": {"notes": ["Through its 6 Br, Cu shares edges with 2 Cu and 4 Cd. Through its 6 Br, Cd shares edges with 4 Cu and 2 Cd.", "The strongest bonds, judged by their lengths, form layers, and the shortest contact between those is Br–Br at 3.80 Å."]}, "run_times": {"relaxation_and_ground_state": ["The learned potential PET-MAD, first guess at the structure, which DFT may not use (12 atoms): 14 s on 4 vCPUs (Intel Xeon).", "r²SCAN+rVV10 single point, 4 runs (12 atoms): from 12 s (40 k-points, light settings) to 23 s (40 k-points, spin-polarised, light settings) on 4 vCPUs (Intel Xeon), summing to 80 s.", "r²SCAN+rVV10 single point, 18 runs (spin-polarised): from 5 s (12 atoms, 50 k-points, light settings) to 23 s (24 atoms, 30 k-points, light settings) on 16 vCPUs (Intel Xeon), summing to 4.3 min.", "r²SCAN+rVV10 relaxation, 4 runs (spin-polarised): from 12 s (12 atoms, 120 k-points, 2 steps) to 48 s (24 atoms, 72 k-points, 4 steps) on 16 vCPUs (Intel Xeon), summing to 1.7 min.", "r²SCAN+rVV10 single point with band energies, 2 runs (24 atoms, 72 k-points, spin-polarised): 39 s (bands at 27 k-points) and 84 s (bands at 82 k-points) on 16 vCPUs (Intel Xeon).", "Together these used 2.3 vCPU-hours."]}}